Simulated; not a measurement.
{"formula": "TmRh3C", "space_group": "Pm-3m", "property": "surface energy and work function", "of": {"face": "(1 1 1)", "terminations": ["TmRh3, with C at 1.19 Å beneath it as cut", "C, with TmRh3 at 1.19 Å beneath it as cut"]}, "method": {"name": "r²SCAN on a slab", "program": "our DFT code", "known_error": "In our r²SCAN tests, work functions were 0.2 eV too low on average and up to 0.7 (37 faces of 16 crystals), and five elements' mean surface energies within 21% of measurement; compounds' are untested."}, "notes": ["The surface stress is rough: in our test on one face of a metal, it went from 0.8 to 1.9 N/m with the mesh and the thickness.", "The cut breaks 20.4 Rh–Rh (2.91 Å), 20.4 Tm–Rh (2.91 Å) and 10.2 Rh–C (2.06 Å) bonds per nm², for the two new faces together.", "The slab's two sides differ, so its energy and stress are their means, and any pair of numbers is in the order of the terminations.", "The slab is bare and stoichiometric. A learned potential (PET-OMat) chose its cut and starting positions, from which r²SCAN relaxed it, with its middle held. A reconstruction may have been missed, and no other thickness was tried.", "The remaining notes are on the crystal's structure and ground state.", "Tm is calculated as trivalent, with its 4f electrons held in the core, so their moment and levels are left out. Its PAW file is pslibrary's, regenerated with an added f projector that was set by agreement with VASP."], "values": {"mean_surface_energy_J_per_m2": 2.05, "work_function_eV": [4.58, 4.55], "mean_tensile_surface_stress_averaged_over_directions_N_per_m": 2.2, "outer_atoms_move_out_from_slab_middle_A": [{"Rh": -0.12, "Tm": 0.04}, {"C": -0.22}]}, "structure": {"cell": {"a": 4.122}, "sites": [["Tm", "1a", 0, 0, 0], ["Rh", "3c", 0, 0.5, 0.5], ["C", "1b", 0.5, 0.5, 0.5]], "relaxed_in": "r²SCAN", "starting_structure": "a calculated one from the Materials Project", "slab": {"atoms": 30, "thickness_A": 14.3, "surface_cell": {"a": 5.83, "b": 5.83, "gamma": 60.0}}}, "ground_state": {"method": "r²SCAN", "program": "our DFT code", "energy_above_hull_meV_per_atom": 30, "magnetic_order_without_4f_moments": "none"}, "notes_on_the_results": {"notes": ["Another cut of this face gives 1.96 J/m²."]}, "run_times": {"this_property": ["The learned potential PET-OMat, first guess at the structure, which DFT may not use (5 atoms): 8 s on 4 vCPUs (AMD EPYC).", "The learned potential PET-OMat, screening and relaxations of candidate slabs, 3 runs (at most 112 atoms): from 29 s (1 face) to 2.7 min (7 faces) on 16 vCPUs (AMD EPYC), summing to 3.8 min.", "Our DFT code, r²SCAN relaxation in a fixed cell, 5 runs (cell with vacuum): from 24 s (20 atoms, 81 k-points, 5 steps) to 81 s (60 atoms, 28 k-points, 6 steps) on 16 vCPUs (AMD EPYC), summing to 4.0 min.", "Our DFT code, r²SCAN single point, 7 runs: from 23 s (10 atoms, 1,610 k-points) to 1.8 min (60 atoms, 60 k-points, cell with vacuum) on 16 vCPUs (AMD EPYC), summing to 5.3 min.", "Our DFT code, r²SCAN single point, 3 runs (5 atoms): from 29 s (3,136 k-points) to 47 s (3,220 k-points) on 4 vCPUs (AMD EPYC), summing to 1.9 min.", "Together these used 3.7 vCPU-hours.", "These runs were for 5 cuts of its faces together."]}}